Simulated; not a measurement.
{"formula": "Ag3Cl3F", "space_group": "Cmcm", "property": "relaxed structure and formation energy", "method": {"name": "r²SCAN+rVV10", "program": "dft", "known_error": "On compounds with a large volume per atom in our tests, it missed measured formation enthalpies by 0.06 eV per atom and volumes by 1.7% on average. Its competing phases and elements may have used any of our builds. Put on one zero, their energies agreed within 0.13 meV per atom in nine of ten, but about one magnetic run in fifty ended in another state."}, "notes": ["The hull is built from a list of measured and predicted phases of these elements, in the same method. Most of those were relaxed by a learned potential and then loosely by DFT, which in a few left the potential's cell as it was.", "In our tests the cohesive energies of 22 transition metals missed by 0.4 eV per atom on average, and a compound carries its elements' errors in proportion.", "The states at the Fermi level are averaged over about 0.1 eV.", "A label such as Ag1 counts that element's sites, in the structure's order.", "The formation energy is relative to fcc Ag, Cl₂ molecules and F₂ molecules.", "Without a U, r²SCAN+rVV10 can turn an insulating oxide or halide with moments into a metal.", "r²SCAN+rVV10 can give a metal moments that are too large, or that the real one lacks, and can choose the wrong order."], "caution": "Some of these results are doubtful; see the notes after them.", "structure": {"cell": {"a": 9.433, "b": 11.666, "c": 5.214}, "sites": [["Ag", "4c", 0, 0.1344, 0.25], ["Ag", "8g", 0.2254, 0.3771, 0.25], ["Cl", "4c", 0, 0.8819, 0.25], ["Cl", "8g", 0.2274, 0.6238, 0.25], ["F", "4c", 0, 0.3407, 0.25]], "relaxed_in": "r²SCAN+rVV10", "before_relaxation": {"source": "a calculated one from the Alexandria database", "space_group": "Cmcm", "cell": {"a": 9.643, "b": 10.579, "c": 6.218}, "sites": [["Ag", "4c", 0, 0.1249, 0.25], ["Ag", "8g", 0.2316, 0.377, 0.25], ["Cl", "4c", 0, 0.8796, 0.25], ["Cl", "8g", 0.2348, 0.6262, 0.25], ["F", "4c", 0, 0.3458, 0.25]]}}, "values": {"formation_energy_eV_per_atom": -0.789, "energy_above_hull_meV_per_atom": 23, "cohesive_energy_eV_per_atom": 2.84, "band_gap_eV": 0.0, "states_at_fermi_level_per_eV_per_atom": 0.36, "unenhanced_sommerfeld_coefficient_mJ_per_K2_per_mol_of_atoms": 0.84, "density_g_per_cm3": 5.2, "volume_Å3_per_atom": 20.49, "magnetic_order": "ferromagnetic", "kind_of_order_is_decided_in_this_method": false, "net_moment_μB_per_formula_unit": 0.35, "dimensions_of_bonding": 3, "is_polar": false, "nearest_neighbours_Å": {"Ag–F": 2.17, "Ag–Cl": 2.57}, "neighbours": {"Ag1": "1 F at 2.41 Å and 5 Cl (2 at 2.57, 2 at 2.61 and 1 at 2.95 Å) [AgFCl₅ octahedron, uneven bonds, angles 86 to 94°]", "Ag2": "1 F at 2.17 Å and 5 Cl at 2.59 to 2.99 Å [AgFCl₅ octahedron, uneven bonds, angles 83 to 102°]", "Cl1": "5 Ag (2 at 2.59, 2 at 2.61 and 1 at 2.95 Å)", "Cl2": "5 Ag at 2.57 to 2.99 Å", "F": "3 Ag (2 at 2.17 and 1 at 2.41 Å)"}, "shortest_distances_of_other_pairs_Å": {"Ag–Ag": 3.54}, "lowest_mixture_of_other_formulas": [{"formula": "Ag5Cl5F", "space_group": "C2/m", "share_of_atoms": 0.524, "formation_energy_eV_per_atom": -0.764, "structure_is_from": "Alexandria"}, {"formula": "Ag3Cl4", "space_group": "P-1", "share_of_atoms": 0.333, "formation_energy_eV_per_atom": -0.66, "structure_is_by_analogy": true}, {"formula": "AgF2", "space_group": "Pbca", "share_of_atoms": 0.143, "formation_energy_eV_per_atom": -1.343, "structure_is_from": "the Materials Project"}], "energy_above_that_mixture_meV_per_atom": 23}, "notes_on_the_results": {"notes": ["DFT reaches this structure both by itself and after a learned potential has taken the relaxation's first steps. No distortion of lower symmetry was looked for, except any that an order of spins or orbitals brings, so the crystal may be unstable against one.", "The crystal's relaxation moved far from the starting structure.", "Through its 5 Cl and 1 F, Ag1 shares edges with 10 Ag, and corners with 2 Ag (Ag–Cl–Ag 172°). Through its 5 Cl and 1 F, Ag2 shares edges with 8 Ag, and corners with 6 Ag (Ag–F/Cl–Ag 157 to 179°).", "The crystal's strongest bonds, judged by their lengths, formed layers before its relaxation, and now form a three-dimensional network. A bond that joins them, Ag–Cl, has shortened from 3.11 to 2.61 Å.", "Another structure of this formula, one from Alexandria in space group Cmcm too, with much the same sites, lies 11 meV per atom above the crystal.", "The magnetic order is undecided, since a rougher run with opposed spins, which are slight within the atomic spheres, ended near or below parallel spins and wasn't followed up."]}, "run_times": {"relaxation_and_ground_state": ["The learned potential PET-MAD, first guess at the structure, which DFT may not use (14 atoms): 14 s on 4 vCPUs (Intel Xeon).", "r²SCAN+rVV10 single point, 9 runs (14 atoms): from 12 s (72 k-points, light settings) to 52 s (72 k-points, spin-polarised, light settings) on 4 vCPUs (Intel Xeon), summing to 5.1 min.", "r²SCAN+rVV10 single point, 6 runs (spin-polarised): from 16 s (28 atoms, 32 k-points, light settings) to 40 s (14 atoms, 336 k-points) on 16 vCPUs, summing to 2.7 min.", "r²SCAN+rVV10 relaxation, 5 runs (14 atoms, spin-polarised): from 4 s (54 k-points, 2 steps) to 56 s (128 k-points, 12 steps) on 16 vCPUs, summing to 2.9 min.", "r²SCAN+rVV10 single point with band energies (14 atoms, 336 k-points, bands at 160 k-points, spin-polarised): 44 s on 16 vCPUs (Intel Xeon).", "Together these used 2.0 vCPU-hours."]}}